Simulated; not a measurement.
{"formula": "Mg2Ag2Zn5Al", "space_group": "P4/mbm", "property": "Bader charges", "method": {"name": "r²SCAN, with Bader's analysis of the density", "program": "our DFT code", "known_error": "In our tests on over 100 crystals, our DFT code's and VASP's mean charges of an element differed by 0.01 e in the median, and by about 0.3 e at most, in perchlorates, where our DFT code's match a calculation with all the electrons."}, "notes": ["Sites are numbered by element in the order of the structure's list, and are given only where an element's atoms differ by 0.05 e or more.", "A Bader charge is not an oxidation state: in a salt it's usually smaller, and in an alloy it also counts how the atoms share the space.", "Our own script averages the atoms' charges, and gives any maximum of the density on a bond between two like atoms of a non-metal or metalloid to those atoms.", "Electrons between the atoms, as in an electride, count as an atom's unless the density has a maximum there."], "values": {"mean_charges_e": {"Mg": 1.57, "Ag": -1.08, "Zn": -0.32, "Al": 0.59}, "charges_of_unlike_sites_e": {"Zn1": -0.02, "Zn2": -0.39}, "mean_basin_volumes_Å3": {"Mg": 6.6, "Ag": 22.9, "Zn": 18.6, "Al": 16.2}}, "structure": {"cell": {"a": 9.002, "c": 4.151}, "sites": [["Mg", "4g", 0.1792, 0.6792, 0], ["Ag", "4g", 0.3824, 0.8824, 0], ["Zn", "2c", 0, 0.5, 0.5], ["Zn", "8j", 0.0652, 0.1965, 0.5], ["Al", "2a", 0, 0, 0]], "relaxed_in": "r²SCAN", "starting_structure": "a calculated one from the Alexandria database"}, "ground_state": {"method": "r²SCAN", "program": "our DFT code", "energy_above_hull_meV_per_atom": 111, "magnetic_order": "none"}, "run_times": {"this_property": ["Our DFT code, r²SCAN single point with Bader charges (20 atoms, 256 k-points): 11 s on 16 vCPUs (AMD EPYC)."]}}